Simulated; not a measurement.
{"formula": "Ni2PtCu", "space_group": "I-4m2", "property": "relaxed structure and formation energy", "method": {"name": "r²SCAN", "program": "dft", "known_error": "On magnetic metals in our tests, it missed measured formation enthalpies by 0.08 eV per atom and volumes by 2% on average. Its competing phases and elements may have used any of our builds. Put on one zero, their energies agreed within 0.13 meV per atom in nine of ten, but about one magnetic run in fifty ended in another state."}, "notes": ["A learned potential took the relaxation's first steps, and DFT finished it. No distortion of lower symmetry was looked for, except any that an order of spins or orbitals brings, so the crystal may be unstable against one.", "The values with spin–orbit coupling rest on a further run, with no atom moved and the spins started along c. All the others leave it out.", "The hull is built from a list of measured and predicted phases of these elements, in the same method. Most of those were relaxed by a learned potential and then loosely by DFT, which in a few left the potential's cell as it was.", "In our tests the cohesive energies of 22 transition metals missed by 0.4 eV per atom on average, and a compound carries its elements' errors in proportion.", "The states at the Fermi level are averaged over about 0.1 eV.", "A label such as Ni1 counts that element's sites, in the structure's order.", "The formation energy is relative to ferromagnetic fcc Ni, fcc Pt and fcc Cu.", "Our list of phases has no other structure of this formula, so none was compared.", "r²SCAN can give a metal moments that are too large, or that the real one lacks, and can choose the wrong order."], "values": {"formation_energy_eV_per_atom": -0.08, "energy_above_hull_meV_per_atom": 33, "cohesive_energy_eV_per_atom": 4.8, "band_gap_eV": 0.0, "states_at_fermi_level_per_eV_per_atom": 0.79, "unenhanced_sommerfeld_coefficient_mJ_per_K2_per_mol_of_atoms": 1.86, "density_g_per_cm3": 12.92, "volume_Å3_per_atom": 12.08, "magnetic_order": "ferromagnetic", "kind_of_order_is_decided_in_this_method": true, "net_moment_μB_per_formula_unit": 1.82, "formation_energy_with_spin_orbit_eV_per_atom": -0.075, "band_gap_with_spin_orbit_eV": 0.0, "states_at_fermi_level_with_spin_orbit_per_eV_per_atom": 0.77, "dimensions_of_bonding": 3, "is_polar": false, "nearest_neighbours_Å": {"Ni–Cu": 2.57, "Ni–Ni": 2.57, "Ni–Pt": 2.57}, "neighbours": {"Ni1": "4 Ni at 2.57 Å, 4 Cu at 2.57 Å and 4 Pt at 2.59 Å [cuboctahedron]", "Ni2": "4 Ni at 2.57 Å, 4 Pt at 2.57 Å and 4 Cu at 2.59 Å [cuboctahedron]", "Pt": "8 Ni (4 at 2.57 and 4 at 2.59 Å) and 4 Cu at 2.57 Å [cuboctahedron]", "Cu": "8 Ni (4 at 2.57 and 4 at 2.59 Å) and 4 Pt at 2.57 Å [cuboctahedron]"}, "shortest_distances_of_other_pairs_Å": {"Pt–Pt": 3.67, "Cu–Cu": 3.67}, "lowest_mixture_of_other_formulas": [{"formula": "Ni3Pt", "space_group": "Pm-3m", "share_of_atoms": 0.667, "formation_energy_eV_per_atom": -0.09, "structure_is_from": "the Materials Project"}, {"formula": "PtCu3", "space_group": "Pm-3m", "share_of_atoms": 0.333, "formation_energy_eV_per_atom": -0.158, "structure_is_from": "the Materials Project"}], "energy_above_that_mixture_meV_per_atom": 33}, "structure": {"cell": {"a": 3.667, "c": 7.189}, "sites": [["Ni", "2a", 0, 0, 0], ["Ni", "2c", 0, 0.5, 0.25], ["Pt", "2b", 0, 0, 0.5], ["Cu", "2d", 0, 0.5, 0.75]], "relaxed_in": "r²SCAN", "before_relaxation": {"source": "a calculated one from the Alexandria database", "space_group": "I-4m2", "cell": {"a": 3.691, "c": 7.312}, "sites": [["Ni", "2a", 0, 0, 0], ["Ni", "2c", 0, 0.5, 0.25], ["Pt", "2b", 0, 0, 0.5], ["Cu", "2d", 0, 0.5, 0.75]]}}, "run_times": {"relaxation_and_ground_state": ["The learned potential PET-OMat, first guess at the structure, which DFT may not use (4 atoms): 8 s on 4 vCPUs (AMD EPYC).", "r²SCAN single point, 5 runs: from 6 s (4 atoms, 200 k-points, spin-polarised) to 33 s (8 atoms, 486 k-points, spin-polarised, light settings) on 4 vCPUs (AMD EPYC), summing to 78 s.", "r²SCAN single point, 9 runs (spin-polarised): from 15 s (8 atoms, 512 k-points, light settings) to 42 s (16 atoms, 256 k-points, light settings) on 16 vCPUs (AMD EPYC), summing to 3.8 min.", "r²SCAN relaxation (4 atoms, 800 k-points, spin-polarised, 5 steps): 21 s on 4 vCPUs (AMD EPYC).", "r²SCAN relaxation, 4 runs (spin-polarised): from 19 s (8 atoms, 392 k-points, 5 steps) to 28 s (8 atoms, 960 k-points, 4 steps) on 16 vCPUs (AMD EPYC), summing to 92 s.", "r²SCAN single point (4 atoms, 972 k-points, spin-polarised, light settings): 33 s on 4 vCPUs (AMD EPYC).", "r²SCAN single point with band energies (4 atoms, 4,500 k-points, bands at 392 k-points, spin-polarised): 19 s on 16 vCPUs (AMD EPYC).", "r²SCAN single point with density of states (4 atoms, 3,456 k-points, spin-polarised): 15 s on 16 vCPUs (AMD EPYC).", "r²SCAN+SOC single point with density of states (4 atoms, 3,456 k-points): 39 s on 16 vCPUs (AMD EPYC).", "Together these used 1.9 vCPU-hours."]}}